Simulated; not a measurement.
{"material": "amorphous La₀.₇Hf₀.₃O₁.₄₁N₀.₁₆ on 4H-SiC", "family": "amorphous insulators on GaN and silicon carbide", "design": {"channel": "4H-SiC", "host": "La", "guest": "Hf", "share": 0.3, "nitrogen": 0.1}, "what": "band alignment of amorphous La₀.₇Hf₀.₃O₁.₄₁N₀.₁₆ on 4H-SiC(0001)", "method": "The line-up is the mean of 10 stacks in r²SCAN, and the insulator's edges are the median of 6 vibrating cells in dielectric-dependent PBE0. All were quenched with the learned potential PET-MAD. The channel's edges are HSE06's, with spin–orbit coupling. The code is our DFT code, but for the channel's lattice and spin–orbit shift and the permittivity, which are VASP's. The interfaces are abrupt, with no interlayer. A stack has a gap if r²SCAN gives it over 0.3 eV at its one k-point. The others are averaged in, and the barriers are unsound if they are the majority. The optical permittivity is from r²SCAN in VASP.", "check_against_measurements": {"summary": "Barriers for holes were compared with 18 photoemission values from three groups, mostly of simple oxides on GaN. A change of insulator within one group's values was 0.63 eV off, against 1.03 eV for predicting no change, but among the metal oxides alone it was hardly better than predicting no change. Barriers for electrons failed the same check (1.6 eV off, no better than no change), and oxynitrides, the interface's own dipole and the other properties are unchecked.", "properties": {"barrier for holes": {"bar": "missed, with an error in a change of 0.63 eV, where 0.5 was allowed and predicting no change gives 1.03", "least_change_taken_as_resolved": "0.65 eV"}}, "failed": {"barrier for electrons": "an error in a change of 1.63 eV, against a bar of 0.50 and 1.60 for predicting no change"}}, "known_limit": "Against 12 measured cases on GaN and SiC, ten of this method's conduction edges were within about 0.8 eV, as often high as low. MgO's was about 3 eV too low, and that of an oxide of Al and Ti 1.5 eV too high. So a change in the barrier for electrons between insulators was no better than predicting none.", "caveats": ["By our own rule, a cell is partly crystallised if its cations' strongest Bragg peak is over half a perfect crystal's. Glassy ones have 0.15 to 0.4 of it, and some lie between.", "The hybrid's gaps of these glasses can miss those of real films by about 2 eV either way. Silica's is 9.9 eV against a measured 8.9 (Afanas'ev and Stesmans, 2000), and MgO's barriers on GaN are 2.3 eV for holes and 0.1 for electrons, against a measured 1.2 and 2.8 (Supardan and colleagues, 2019)."], "percent_of_stacks_with_a_gap": 100.0, "channel_gap_ev": 3.137, "values": {"electron_barrier_ev": 0.604, "hole_barrier_ev": 0.864, "insulator_gap_ev": 4.604, "density_g_cm3": 6.841, "optical_permittivity": 4.37}, "standard_errors_of_sampling": {"electron_barrier_ev": 0.165, "hole_barrier_ev": 0.162, "insulator_gap_ev": 0.088, "density_g_cm3": 0.037, "optical_permittivity": 0.023}, "partly_crystallised_but_counted_with_the_rest": {"stacks": "3 of 10", "cells_of_the_glass": "0 of 6"}, "definitions": "The barrier for holes is the channel's valence edge less the insulator's, and that for electrons is the insulator's conduction edge less the channel's. By our own rule, the glass's valence edge passes over one filled level for every 20 anions, which in oxides usually puts it 0.2 to 0.7 eV under the highest, and with nitrogen can put it further. Its conduction edge passes over up to as many empty levels that are spread over fewer than ten atoms.", "run_times": ["r²SCAN and HSE06 on the channel's crystal in our DFT code (8 atoms): 8 s on 16 vCPUs (Intel Xeon).", "melt, quench and vibrations of the glass with PET-MAD, 6 runs (95 atoms): 1,809 to 1,897 s each on 4 vCPUs (AMD EPYC).", "r²SCAN relaxation of the glass in our DFT code, 6 runs (95 atoms): 233 to 1,600 s each on 16 vCPUs (AMD EPYC, Intel Xeon).", "levels of the glass in our DFT code, once with HSE06 and twice with dielectric-dependent PBE0, 6 runs (95 atoms): 340 to 609 s each on 16 vCPUs (AMD EPYC, Intel Xeon).", "melt and quench of the insulator on the channel with PET-MAD, 10 runs (267 atoms): 984 to 2,404 s each on 16 vCPUs (AMD EPYC).", "r²SCAN relaxation of the stack in our DFT code, 10 runs (363 atoms): 242 to 751 s each on 16 vCPUs (AMD EPYC, Intel Xeon)."]}